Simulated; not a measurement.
{"series": "on bare Co(0001): WF₆ loses one F after another, the first as it arrives from the gas", "what_changes": "the number of ligands already lost", "about": "These values are gathered from the members' own records, and the series may have further members that aren't given here. A pair of members is compared in the methods that have both. The methods disagree on it if two put it in opposite orders, each by more than any stated margin, and it's otherwise too close to tell if one is within that margin. Signs are counted likewise. A percentage is null where the mean size is within the margin. Agreement between methods doesn't show that they're right.", "quantities": [{"quantity": "the barrier from the lowest earlier minimum on the surface to the saddle, in eV", "methods_and_checks": [{"for": ["0"], "about": "Plane-wave PAW DFT on slabs in the DFT code, with no zero-point terms. A learned potential proposed the structures, r²SCAN+rVV10 converged them, and any other method is a single point on those. This sort of step missed our check against measurements. Against 10 barriers from the gas to the dissociation of H₂, CH₄ and NH₃ on elemental metals, derived from experiments, r²SCAN+rVV10 was off by 0.34 eV on average (55% of their mean size), and too low in 9. Of 24 differences over 0.3 eV between those cases, r²SCAN+rVV10 had the right sign in 24, and was off by 0.26 eV (35%) on average. Most of the references are for a rigid face, where ours relaxes. That of H₂ on Ru is on the way in from the gas, where ours is a later saddle. No precursor was checked. The methods' agreement is therefore also counted without them."}, {"for": ["1", "2"], "about": "Plane-wave PAW DFT on slabs in the DFT code, with no zero-point terms. A learned potential proposed the structures, r²SCAN+rVV10 converged them, and any other method is a single point on those. This sort of step hasn't been checked against measurements. Where 17 of our saddles' energies from the gas were set against experiments, mostly for small molecules on silicon and metals, r²SCAN+rVV10 was off by 0.38 eV on average (70% of their mean size), and too low in 16. On the same structures the error was 0.30 eV (55%) in rev-vdW-DF2, 0.28 eV (51%) in RPBE. The methods' agreement is therefore also counted without them."}], "members": [{"member": "0", "note": "Its own record lists a doubt. Its path starts with one bond already parted, for which no saddle was located.", "r²SCAN+rVV10": 0.1, "rev-vdW-DF2": 0.03, "RPBE": -0.03}, {"member": "1", "r²SCAN+rVV10": 0.08, "rev-vdW-DF2": 0.11, "RPBE": -0.02}, {"member": "2", "note": "Its own record lists a doubt.", "rev-vdW-DF2": 1.2, "RPBE": 1.06}]}, {"quantity": "the largest rise on the whole way from the reactants to the products, any desorption included, in eV", "methods_and_checks": [{"for": ["0"], "about": "Plane-wave PAW DFT on slabs in the DFT code, with no zero-point terms. A learned potential proposed the structures, r²SCAN+rVV10 converged them, and any other method is a single point on those. This sort of step missed our check against measurements. Against 10 barriers from the gas to the dissociation of H₂, CH₄ and NH₃ on elemental metals, derived from experiments, r²SCAN+rVV10 was off by 0.34 eV on average (55% of their mean size), and too low in 9. Of 24 differences over 0.3 eV between those cases, r²SCAN+rVV10 had the right sign in 24, and was off by 0.26 eV (35%) on average. Most of the references are for a rigid face, where ours relaxes. That of H₂ on Ru is on the way in from the gas, where ours is a later saddle. No precursor was checked. The methods' agreement is therefore also counted without them."}, {"for": ["1", "2"], "about": "Plane-wave PAW DFT on slabs in the DFT code, with no zero-point terms. A learned potential proposed the structures, r²SCAN+rVV10 converged them, and any other method is a single point on those. This sort of step hasn't been checked against measurements. Where 17 of our saddles' energies from the gas were set against experiments, mostly for small molecules on silicon and metals, r²SCAN+rVV10 was off by 0.38 eV on average (70% of their mean size), and too low in 16. On the same structures the error was 0.30 eV (55%) in rev-vdW-DF2, 0.28 eV (51%) in RPBE. The methods' agreement is therefore also counted without them."}], "members": [{"member": "0", "note": "Its own record lists a doubt. Its path starts with one bond already parted, for which no saddle was located.", "r²SCAN+rVV10": 0.1, "rev-vdW-DF2": 0.03, "RPBE": 1.5}, {"member": "1", "r²SCAN+rVV10": 0.08, "rev-vdW-DF2": 0.11, "RPBE": -0.02}, {"member": "2", "note": "Its own record lists a doubt.", "rev-vdW-DF2": 1.2, "RPBE": 1.06}]}, {"quantity": "the reaction energy, in eV", "methods_and_checks": [{"for": ["0"], "about": "Plane-wave PAW DFT on slabs in the DFT code, with no zero-point terms. A learned potential proposed the structures, r²SCAN+rVV10 converged them, and any other method is a single point on those. This sort of step missed our check against measurements. Against 10 barriers from the gas to the dissociation of H₂, CH₄ and NH₃ on elemental metals, derived from experiments, r²SCAN+rVV10 was off by 0.34 eV on average (55% of their mean size), and too low in 9. Of 24 differences over 0.3 eV between those cases, r²SCAN+rVV10 had the right sign in 24, and was off by 0.26 eV (35%) on average. Most of the references are for a rigid face, where ours relaxes. That of H₂ on Ru is on the way in from the gas, where ours is a later saddle. No precursor was checked. The methods' agreement is therefore also counted without them."}, {"for": ["1", "2"], "about": "Plane-wave PAW DFT on slabs in the DFT code, with no zero-point terms. A learned potential proposed the structures, r²SCAN+rVV10 converged them, and any other method is a single point on those. This sort of step hasn't been checked against measurements. Where 17 of our saddles' energies from the gas were set against experiments, mostly for small molecules on silicon and metals, r²SCAN+rVV10 was off by 0.38 eV on average (70% of their mean size), and too low in 16. On the same structures the error was 0.30 eV (55%) in rev-vdW-DF2, 0.28 eV (51%) in RPBE. The methods' agreement is therefore also counted without them."}], "members": [{"member": "0", "note": "Its own record lists a doubt.", "r²SCAN+rVV10": -1.27, "rev-vdW-DF2": -0.52, "RPBE": 1.15}, {"member": "1", "r²SCAN+rVV10": -0.64, "rev-vdW-DF2": -0.34, "RPBE": -0.49}, {"member": "2", "note": "Its own record lists a doubt.", "r²SCAN+rVV10": 0.85, "rev-vdW-DF2": 0.86, "RPBE": 0.91}], "agreement": {"margin": 0.03, "rev-vdW-DF2 against r²SCAN+rVV10": {"on_each_member's_sign": {"agree": 3, "disagree": 0}, "on_each_pair's_order": {"agree": 3, "disagree": 0}, "mean_difference": 0.353, "mean_absolute_difference_as_percent_of_the_mean_size": 38.4, "mean_absolute_difference_in_changes_between_members_as_percent_of_their_mean_size": 34.9}, "RPBE against r²SCAN+rVV10": {"on_each_member's_sign": {"agree": 2, "disagree": 1}, "on_each_pair's_order": {"agree": 1, "disagree": 2}, "mean_difference": 0.877, "mean_absolute_difference_as_percent_of_the_mean_size": 95.3, "mean_absolute_difference_in_changes_between_members_as_percent_of_their_mean_size": 111.3}}}]}